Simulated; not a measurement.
{"series": "Scattering at L12-Al3Zr(111), under a thin layer or a sheet", "what_changes": "the layer", "about": "These values are gathered from the members' own records, and the series may have further members that aren't given here. A pair of members is compared in the methods that have both. The methods disagree on it if two put it in opposite orders, each by more than any stated margin, and it's otherwise too close to tell if one is within that margin. Signs are counted likewise. A percentage is null where the mean size is within the margin. Agreement between methods doesn't show that they're right.", "quantities": [{"quantity": "drift_lost", "methods_and_checks": ["Plane-wave PAW DFT in the DFT code gave the probabilities with which the face reflects each Bloch state at the Fermi level of a half-infinite crystal into each other one. Boltzmann's equation then gave what that costs a current along the face, with the crystal's own band velocities and one mean free path for all states. Nothing is fitted. Structures were relaxed in r²SCAN (with rVV10 under a sheet), in cells about 1 nm wide, but for steps and ordered layers. A learned potential first relaxed any defects and roughness, and annealed or melted any cover that was laid at random, which may have ordered. All methods share those structures. Faces and their endings were chosen by their geometry, and not by their energies. drift_lost is 0 for a face that keeps every electron's velocity along it, and 1 for a diffuse one, and it passes 1 where electrons are turned back. One minus it is the specularity that gives a thick film the same resistivity under Fuchs' boundary condition on this crystal's own Fermi surface. That isn't the one that the free-electron formula would fit, nor the share that keeps its wavevector. The added resistivity times the thickness is for one such face on a film that is much thicker than the mean free path, and doesn't depend on that path. Both are means over the current's directions in the face, unless one is named. A point defect's cross-section is the rise in drift_lost over the flat bare face's, times the area for each defect. The atoms are frozen. Left out are roughness on scales beyond the cell, any conduction by surface states or by a covering layer itself, collisions while an electron lingers at the face, and a thin film's own quantised bands. This method missed its lab check. The main method differed from 14 measured rises in resistivity of thin single-crystal films, of 6 elemental metals, by a factor of 1.8 on average (all too low), with a guessed roughness or cover and the other face diffuse. In the one magnet it was over fourfold too low. It differed from 12 measured effects of covering or roughening a face by a factor of 2.0 on average, and on differences between one metal's covers did hardly better than predicting none. Nearly all of those measurements are from one laboratory. No compound has a firm check. Earlier calculations of scattering at faces missed too. For adsorbates in eight small cells, a cutoff of 570 eV, a thicker slab and a denser self-consistent mesh each moved drift_lost by at most 1.5%, four times the summed k-points by at most 3% (but one bare face's by 7%), and a deeper and finer relaxation by at most 6%. Cells 1.5 times as wide moved it by at most 3% for four rough faces and by +13% for an oxidised one, and raised four lone adsorbates' cross-sections by 0 to 23%. A smearing of 0.2 eV can itself change a face's reflections. Quantum wave packets, in tight-binding models fitted to DFT, were run on wide unrelaxed films 4 to 10 nm thick, with a lifetime of 15 fs. Their rise over the bulk's resistivity was the following multiple of this model's for the same finite film: 1.07 to 1.4 for rough Cu(111) and Cu(100), 1.4 to 1.6 for rough Rh(111), 1.6 to 2.4 for rough Mo(100), 0.8 to 0.9 for flat Cu(111), 1.2 to 1.3 for flat Rh(111), and 1.6 to 1.9 for flat Mo(100). On flat Cu(100) they gave a rise of 2 to 4%, where this model gives under 0.5%."], "members": [{"member": "flat and bare", "r²SCAN": 0.492, "PBEsol": 0.514, "LAK": 0.489}, {"member": "a thin quenched layer of Al2O3", "note": "Its own record has a doubt."}, {"member": "a thin quenched layer of SiO2", "note": "Its own record has a doubt."}, {"member": "a thin quenched layer of TiN", "note": "So thin a layer of TiN can crystallise as it cools, and its scattering then hangs on how its count of atoms fits the cell. Sample 1 of the layer is at least partly crystalline: in its most ordered slice of 16 heavy atoms, the strongest Bragg peak off the normal is 0.82 of the way from that of random places to a lattice's. Sample 2 of the layer is at least partly crystalline: in its most ordered slice of 16 heavy atoms, the strongest Bragg peak off the normal is 0.84 of the way from that of random places to a lattice's. Its own record has a further doubt."}]}]}